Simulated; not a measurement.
{"material": "Hf₂Ga on AlN(0001)", "family": "contacts to nitride semiconductors", "design": {"semiconductor": "AlN", "face": "(0001)", "contact": "Hf2Ga"}, "name": "Hf₂Ga on AlN(0001)", "semiconductor": "AlN", "semiconductor_face": "(0001)", "contact": "Hf2Ga", "contact_structure": "relaxed from COD 1524524", "contact_space_group": "I4/mcm", "spin": "none, so any magnetic order is left out", "terminating_element": null, "segregated_element": null, "method": "Periodic cells of alternating semiconductor and contact, each with two interfaces and its own orientation of the contact, which takes the strain. The learned potential PET-MAD chose each cell's endings and arrangement. Our DFT code then relaxed all but the semiconductor's middle in r²SCAN (PAW, 480 eV). A barrier joins r²SCAN's Fermi level to the bulk's HSE06 band edges through the electrostatic potential in that middle, with spin–orbit coupling in the valence edge. It is the named face's, and the interface energy is the mean of that face's and the opposite one's. The interface energy is against the bulk semiconductor and the strained contact, whose strain energy is the learned potential's, at the chemical potentials given, which are in the middle of any range that is left free, and against the pure element for any added atoms. That with no reservoir has each cell at the potentials that favour it least, of those that the two crystals allow. A relaxation has settled once its forces are under 0.12 eV/Å and the next step promises under 0.03 eV, or once they are under 0.35 eV/Å and two steps have gained under 0.03 eV.", "check_against_measurements": {"summary": "This method failed its comparison with measurements on such contacts. Against published electron barriers of 13 contacts on GaN and AlN, it was 1.16 eV off (root mean square), though studies of n-type and p-type layers differ by more than that among themselves. Within one study, the difference between two contacts was 1.00 eV off, which is worse than the 0.42 eV of predicting none. AlGaN₂, BN, most compounds and interface energies are unchecked. That comparison came before the search was made to favour stoichiometric faces, and a rerun of most of its cases was still worse than predicting none. The calculated gaps of GaN and AlN are 3.15 and 5.61 eV, against a measured 3.43 (Liu et al., MRS Proceedings) and 6.02 (Physical Review B 82, 075208, 2010). So these values are this method's, and aren't known to be a real contact's.", "properties": {}}, "notes": ["on this polar face the barrier is rough, as the potential's slope in the semiconductor's middle is followed in a straight line to the face", "every interface is clean and at 0 K; the search lets the outer 3 to 4 Å of each crystal mix, which for a reactive metal can take up most or all of the contact, as that may be only 11 Å thick", "the search is short and can miss the lowest arrangement, and the barriers have no image lowering or band bending", "the k-mesh is shifted to leave out the zone's centre, so states at a band's very edge aren't sampled; a negative barrier means that the Fermi level lies in the band, and its size is rough", "VASP supplied the band edges' small steps from the k-mesh to the true extrema, and the spin–orbit shift", "in choosing the cells, any more or less N than a stoichiometric face has was priced at whichever end of the semiconductor's range of chemical potentials favours it least", "the search could add or remove outer atoms, so the element that meets the contact needn't be the one that usually ends this face"], "caution": "Some of these results are doubtful; see the notes after them.", "electron_barrier_eV": 2.27, "hole_barrier_eV": 3.34, "hse06_band_gap_eV": 5.61, "interface_energy_J_per_m2": 1.51, "interface_energy_with_no_reservoir_J_per_m2": 1.51, "values_are": "means over the cells", "cells_without_a_result": 0, "barrier_standard_error_eV": 0.27, "barrier_standard_error_is": "from the 0.27 eV by which such a contact's cells usually scatter", "chemical_potentials_against_the_elements_eV": {"Al": -1.63, "N": -1.63, "Hf": -0.35, "Ga": -0.7}, "cells": [{"contact_face": "(110)", "contact_strains_percent": [2.1, -1.4], "area_angstrom2": 25.1, "formula": "Al27Ga6Hf12N27", "electron_barrier_eV": 2.27, "hole_barrier_eV": 3.34, "interface_energy_J_per_m2": 1.51, "rough_electron_barrier_at_the_opposite_face_eV": 1.68, "k_mesh": [6, 6, 1], "largest_force_eV_per_angstrom": 0.082, "relaxation_settled": true, "thickest_mixed_layer_angstrom": 2.2, "contact_atoms": 18, "contact_atoms_over_3.6_angstrom_from_the_semiconductors": 9, "structure_from_the_learned_potential": {"lattice_angstrom": [[0.0, 5.38, 0.0], [-4.659, -2.69, 0.0], [1.37, 0.249, 36.634]], "species": ["Hf", "Ga", "Ga", "Hf", "Hf", "Hf", "N", "N", "N", "Al", "Al", "Al", "N", "N", "N", "Al", "Al", "Al", "N", "N", "N", "Al", "Al", "Al", "N", "N", "N", "Al", "Al", "Al", "N", "N", "N", "Al", "Al", "Al", "N", "N", "N", "Al", "Al", "Al", "N", "N", "N", "Al", "Al", "Al", "N", "N", "N", "Al", "Al", "Al", "N", "N", "N", "Al", "Al", "Hf", "Al", "Ga", "Ga", "Hf", "Hf", "Hf", "Hf", "Ga", "Ga", "Hf", "Hf", "Hf"], "cartesian_positions_angstrom": [[-0.802, -0.461, -15.064], [-0.801, 2.232, -14.251], [-3.126, 0.874, -14.252], [-3.137, 3.57, -13.291], [-1.537, 0.844, -12.018], [-0.032, 3.618, -12.016], [-1.487, 2.651, -10.348], [-3.106, 0.073, -10.349], [-0.063, -0.038, -10.33], [-3.1, 1.85, -9.662], [-4.605, -0.924, -9.659], [-1.607, -0.93, -9.649], [-3.105, 1.806, -7.798], [-4.646, -0.904, -7.797], [-1.567, -0.906, -7.792], [-0.005, -0.004, -7.162], [-1.548, 2.685, -7.159], [-3.107, 0.006, -7.159], [-3.107, 0.002, -5.288], [-0.002, -0.002, -5.29], [-1.551, 2.687, -5.288], [0.001, 1.792, -4.664], [-1.554, 4.482, -4.664], [-3.106, 1.794, -4.664], [0.0, 1.793, -2.781], [-1.553, 4.483, -2.781], [-3.106, 1.793, -2.781], [-3.106, 0.0, -2.193], [0.0, 0.0, -2.193], [-1.553, 2.69, -2.193], [-3.106, 0.0, -0.294], [0.0, 0.0, -0.294], [-1.553, 2.69, -0.294], [0.0, 1.793, 0.294], [-1.553, 4.483, 0.294], [-3.106, 1.793, 0.294], [0.0, 1.793, 2.193], [-1.553, 4.483, 2.193], [-3.106, 1.793, 2.193], [-3.106, 0.0, 2.781], [0.0, 0.0, 2.781], [-1.553, 2.69, 2.781], [-3.107, 0.0, 4.693], [0.002, 0.0, 4.693], [-1.554, 2.689, 4.691], [-0.002, 1.794, 5.26], [-1.553, 4.482, 5.255], [-3.105, 1.794, 5.261], [-1.553, 4.481, 7.171], [-0.001, 1.795, 7.181], [-3.104, 1.796, 7.185], [-0.006, -0.0, 7.724], [-3.102, -0.002, 7.727], [-1.551, 2.696, 7.74], [-4.64, -2.675, 9.652], [-3.133, 0.014, 9.649], [-1.548, 2.66, 9.673], [-3.098, 1.783, 10.279], [0.001, 1.787, 10.3], [-1.564, -0.893, 10.646], [-4.056, 2.49, 12.791], [-1.772, 1.117, 12.86], [-4.113, -0.226, 12.871], [-1.738, 3.862, 13.921], [-3.35, 1.167, 15.329], [-0.185, 1.06, 15.339], [-1.76, 3.824, 16.799], [-1.762, 1.13, 17.7], [-4.091, -0.218, 17.702], [-4.09, 2.476, 18.605], [-2.481, -0.31, 20.055], [-1.037, 2.564, 20.057]]}, "structure_relaxed_in_r2scan": {"lattice_angstrom": [[0.0, 5.38, 0.0], [-4.659, -2.69, 0.0], [1.419, 0.155, 36.583]], "species": ["Hf", "Ga", "Ga", "Hf", "Hf", "Hf", "N", "N", "N", "Al", "Al", "Al", "N", "N", "N", "Al", "Al", "Al", "N", "N", "N", "Al", "Al", "Al", "N", "N", "N", "Al", "Al", "Al", "N", "N", "N", "Al", "Al", "Al", "N", "N", "N", "Al", "Al", "Al", "N", "N", "N", "Al", "Al", "Al", "N", "N", "N", "Al", "Al", "Al", "N", "N", "N", "Al", "Al", "Hf", "Al", "Ga", "Ga", "Hf", "Hf", "Hf", "Hf", "Ga", "Ga", "Hf", "Hf", "Hf"], "cartesian_positions_angstrom": [[-0.766, -0.444, -15.024], [-0.814, 2.234, -14.228], [-3.129, 0.874, -14.234], [-3.129, 3.576, -13.268], [-1.568, 0.794, -11.996], [-0.095, 3.62, -11.994], [-1.491, 2.644, -10.265], [-3.111, 0.072, -10.263], [-0.061, -0.039, -10.302], [-3.105, 1.848, -9.659], [-4.608, -0.928, -9.66], [-1.618, -0.937, -9.652], [-3.107, 1.806, -7.761], [-4.647, -0.908, -7.762], [-1.559, -0.902, -7.761], [-0.003, -0.004, -7.167], [-1.546, 2.685, -7.174], [-3.106, 0.005, -7.174], [-3.105, 0.002, -5.275], [-0.001, -0.002, -5.27], [-1.55, 2.688, -5.274], [0.001, 1.793, -4.679], [-1.553, 4.482, -4.679], [-3.105, 1.793, -4.679], [0.0, 1.793, -2.781], [-1.553, 4.483, -2.781], [-3.106, 1.793, -2.781], [-3.106, 0.0, -2.193], [0.0, 0.0, -2.193], [-1.553, 2.69, -2.193], [-3.106, 0.0, -0.294], [0.0, 0.0, -0.294], [-1.553, 2.69, -0.294], [0.0, 1.793, 0.294], [-1.553, 4.483, 0.294], [-3.106, 1.793, 0.294], [0.0, 1.793, 2.193], [-1.553, 4.483, 2.193], [-3.106, 1.793, 2.193], [-3.106, 0.0, 2.781], [0.0, 0.0, 2.781], [-1.553, 2.69, 2.781], [-3.109, 0.008, 4.681], [-0.004, 0.008, 4.679], [-1.557, 2.698, 4.679], [-0.005, 1.802, 5.271], [-1.556, 4.491, 5.273], [-3.109, 1.803, 5.272], [-1.559, 4.497, 7.175], [-0.009, 1.807, 7.168], [-3.111, 1.81, 7.17], [-0.004, 0.017, 7.76], [-3.117, 0.016, 7.756], [-1.559, 2.705, 7.77], [-4.625, -2.652, 9.662], [-3.167, 0.037, 9.645], [-1.559, 2.67, 9.667], [-3.084, 1.794, 10.355], [-0.028, 1.809, 10.368], [-1.57, -0.846, 10.614], [-4.021, 2.359, 12.85], [-1.708, 1.013, 12.806], [-4.036, -0.344, 12.879], [-1.691, 3.724, 13.912], [-3.279, 1.069, 15.332], [-0.128, 0.96, 15.34], [-1.718, 3.72, 16.785], [-1.711, 1.029, 17.69], [-4.053, -0.309, 17.688], [-4.032, 2.382, 18.607], [-2.462, -0.405, 20.013], [-0.999, 2.475, 20.016]]}}], "notes_on_the_results": {"notes": ["in its cell the two crystals have mixed, so the interface isn't abrupt: the barrier there is that of the mixed layer found, and not of the contact's own crystal and face, and the interface energy includes the heat of that reaction, as far as this thin cell and short search let it go"]}, "run_times": ["structure search with the learned potential PET-MAD, 4 runs (72 to 163 atoms): 440 to 711 s each on 16 vCPUs (AMD EPYC).", "r²SCAN relaxation in our DFT code (72 atoms): 170 s on 16 vCPUs (AMD EPYC).", "r²SCAN single point in our DFT code (72 atoms): 257 s on 16 vCPUs (AMD EPYC)."]}